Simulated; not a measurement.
{"formula": "Na3Mn2TiS6", "space_group": "C2/m", "property": "relaxed structure and formation energy", "method": {"name": "r²SCAN", "program": "dft", "known_error": "On magnetic metals in our tests, it missed measured formation enthalpies by 0.08 eV per atom and volumes by 2% on average. Its competing phases and elements may have used any of our builds. Put on one zero, their energies agreed within 0.13 meV per atom in nine of ten, but about one magnetic run in fifty ended in another state."}, "notes": ["A learned potential took the relaxation's first steps, and DFT finished it. No distortion of lower symmetry was looked for, except any that an order of spins or orbitals brings, so the crystal may be unstable against one.", "The hull is built from a list of measured and predicted phases of these elements, in the same method. Most of those were relaxed by a learned potential and then loosely by DFT, which in a few left the potential's cell as it was.", "In our tests the cohesive energies of 22 transition metals missed by 0.4 eV per atom on average, and a compound carries its elements' errors in proportion.", "A label such as Na1 counts that element's sites, in the structure's order.", "The formation energy is relative to bcc Na, antiferromagnetic δ-Mn (lower in r²SCAN than its usual form), ω-Ti (lower in r²SCAN than its usual form) and orthorhombic S₈.", "Our list of phases has no other structure of this formula, so none was compared.", "Without a U, r²SCAN can turn an insulating sulfide or selenide with moments into a metal, as r²SCAN did GaV₄S₈ in our tests, though most such metals had no gap in HSE06 either.", "r²SCAN can give a metal moments that are too large, or that the real one lacks, and can choose the wrong order."], "caution": "Some of these results are doubtful; see the notes after them.", "values": {"formation_energy_eV_per_atom": -1.311, "energy_above_hull_meV_per_atom": 11, "cohesive_energy_eV_per_atom": 3.99, "band_gap_eV": 0.0, "states_at_fermi_level_per_eV_per_atom": 0.2, "unenhanced_sommerfeld_coefficient_mJ_per_K2_per_mol_of_atoms": 0.48, "density_g_per_cm3": 3.1, "volume_Å3_per_atom": 18.72, "magnetic_order": "antiferromagnetic", "kind_of_order_is_decided_in_this_method": true, "net_moment_μB_per_formula_unit": 0.0, "dimensions_of_bonding": 3, "is_polar": false, "nearest_neighbours_Å": {"Ti–S": 2.43, "Mn–S": 2.48, "Na–S": 2.81}, "neighbours": {"Na1": "6 S (4 at 2.81 and 2 at 2.92 Å) [NaS₆ octahedron, angles 77 to 103°]", "Na2": "6 S (2 at 2.81, 2 at 2.83 and 2 at 2.84 Å) [NaS₆ octahedron, angles 78 to 101°]", "Mn": "6 S (4 at 2.48 and 2 at 2.63 Å) [MnS₆ octahedron, angles 84 to 95°]", "Ti": "6 S (4 at 2.43 and 2 at 2.51 Å) [TiS₆ octahedron]", "S1": "2 Mn at 2.48 Å, 1 Ti at 2.51 Å and 3 Na (2 at 2.83 and 1 at 2.92 Å)", "S2": "1 Ti at 2.43 Å, 2 Mn at 2.48 and 2.63 Å and 3 Na (2 at 2.81 and 1 at 2.84 Å)"}, "shortest_distances_of_other_pairs_Å": {"Na–Na": 3.56, "Mn–Mn": 3.58, "Mn–Ti": 3.58, "Na–Mn": 3.87, "Na–Ti": 3.88}, "lowest_mixture_of_other_formulas": [{"formula": "Na2TiS3", "space_group": "C2/m", "share_of_atoms": 0.5, "formation_energy_eV_per_atom": -1.505, "structure_is_by_analogy": true}, {"formula": "NaMnS2", "space_group": "Pmn2_1", "share_of_atoms": 0.333, "formation_energy_eV_per_atom": -1.146, "structure_is_by_analogy": true}, {"formula": "MnS", "space_group": "F-43m", "share_of_atoms": 0.167, "formation_energy_eV_per_atom": -1.12, "structure_is_from": "the Materials Project"}], "energy_above_that_mixture_meV_per_atom": 11}, "structure": {"cell": {"a": 6.415, "b": 10.743, "c": 6.886, "beta": 108.8}, "sites": [["Na", "2a", 0, 0, 0], ["Na", "4g", 0, 0.3318, 0], ["Mn", "4h", 0, 0.1665, 0.5], ["Ti", "2d", 0, 0.5, 0.5], ["S", "4i", 0.2389, 0, 0.7041], ["S", "8j", 0.2245, 0.3366, 0.711]], "relaxed_in": "r²SCAN", "before_relaxation": {"source": "a calculated one from the Alexandria database", "space_group": "C2/m", "cell": {"a": 6.257, "b": 11.035, "c": 6.875, "beta": 107.33}, "sites": [["Na", "2a", 0, 0, 0], ["Na", "4g", 0, 0.3307, 0], ["Mn", "4h", 0, 0.1649, 0.5], ["Ti", "2d", 0, 0.5, 0.5], ["S", "4i", 0.2446, 0, 0.7082], ["S", "8j", 0.2364, 0.3363, 0.7041]]}}, "notes_on_the_results": {"notes": ["The states at the Fermi level are averaged over about 0.1 eV. Its bands overlap so little that this average may be what gives it most of them, so they and the Sommerfeld coefficient are only rough.", "Through its 6 S, each Na shares edges with 6 Na, 4 Mn and 2 Ti, and corners with 4 Mn and 2 Ti. Through its 6 S, Mn shares edges with 6 Na, 3 Mn and 3 Ti, and corners with 6 Na. Through its 6 S, Ti shares edges with 6 Na and 6 Mn, and corners with 6 Na.", "The MnS in the mixture lies 45 meV per atom below its usual form, which is in space group Fm-3m (COD 9008675).", "The relaxed crystal is itself among the listed phases, one from Alexandria.", "In its magnetic order, a distortion strains the crystal by up to 0.6% and shifts atoms by up to 0.02 Å, which is averaged out in the structure that is given. Before that averaging, Mn has 6 S at 2.46 to 2.63 Å.", "It has no gap, as the valence and conduction bands overlap, by at least 0.09 eV."]}, "run_times": {"relaxation_and_ground_state": ["The learned potential PET-OMat, first guess at the structure, which DFT may not use (12 atoms): 10 s on 4 vCPUs (AMD EPYC).", "r²SCAN single point (12 atoms, 45 k-points, spin-polarised): 16 s on 4 vCPUs (Intel Xeon).", "r²SCAN single point, 20 runs (spin-polarised): from 5 s (12 atoms, 180 k-points, light settings) to 47 s (24 atoms, 224 k-points) on 16 vCPUs, summing to 7.7 min.", "r²SCAN relaxation, 3 runs (spin-polarised): from 27 s (12 atoms, 180 k-points, 6 steps) to 92 s (24 atoms, 90 k-points, 8 steps) on 16 vCPUs (Intel Xeon), summing to 2.5 min.", "r²SCAN single point with band energies, 2 runs (24 atoms, 224 k-points, spin-polarised): 99 s (bands at 59 k-points) and 2.4 min (bands at 292 k-points) on 16 vCPUs (Intel Xeon).", "Together these used 3.8 vCPU-hours."]}}